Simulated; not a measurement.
{"formula": "KNa4SnSb3", "space_group": "P2_1/c", "property": "Mössbauer parameters", "of": {"nucleus": "121Sb"}, "method": {"name": "r²SCAN+rVV10", "program": "dft", "known_error": "In our tests its isomer shifts missed 16 measured ones by 0.5 mm/s on average, and its quadrupole couplings missed 83 measured ones of various elements, three of them Sb's, by 10% in the median."}, "notes": ["The parameters are for atoms at rest. Velocities are for the γ ray of 37.13 keV. The coupling is eQVzz, for the ground level's tabulated quadrupole moment Q of −543 mb (Stone, IAEA, INDC(NDS)-0833, 2021). A site's number counts its element's sites in the structure's order.", "The isomer shift is against InSb, from the density at the nucleus by a straight line that is fitted to the measured shifts of 16 sites. In our tests that line put InSb itself at +0.47 mm/s, and not at zero. How well it ranks similar crystals hasn't been tested.", "Spin–orbit coupling is left out, which can move the gradients at and beside Sn and Sb. In our tests it moved some heavy elements' by next to nothing, and Bi's in Bi₂Se₃ by over half.", "The remaining notes are on the crystal's structure and ground state.", "Without spin–orbit coupling, a narrow gap in r²SCAN+rVV10 of a compound of Sb, Te, Hg or Tl can be too wide as well as too narrow.", "With spin–orbit coupling a gap in r²SCAN+rVV10 is usually too narrow, so it needn't be nearer the real one than the gap without."], "caution": "The crystal's structure or ground state is in some doubt; see the notes after the results.", "values": {"sites": {"Sb1": {"isomer_shift_mm_per_s": 0.54, "quadrupole_coupling_mm_per_s": -14.37, "Vzz_1e21_V_per_m2": 32.8, "asymmetry": 0.2, "Vzz_axis": "towards a neighbouring Sn"}, "Sb2": {"isomer_shift_mm_per_s": 0.62, "quadrupole_coupling_mm_per_s": -14.32, "Vzz_1e21_V_per_m2": 32.7, "asymmetry": 0.23, "Vzz_axis": "towards a neighbouring Sn"}, "Sb3": {"isomer_shift_mm_per_s": -0.04, "quadrupole_coupling_mm_per_s": 14.95, "Vzz_1e21_V_per_m2": -34.1, "asymmetry": 0.46, "Vzz_axis": "at 88° to its shortest bond (to Sn)"}}, "mean_isomer_shift_mm_per_s": 0.37}, "structure": {"cell": {"a": 9.113, "b": 8.237, "c": 17.21, "beta": 121.56}, "sites": [["K", "4e", 0.0905, 0.0225, 0.4128], ["Na", "4e", 0.1614, 0.1629, 0.082], ["Na", "4e", 0.1702, 0.6268, 0.7414], ["Na", "4e", 0.2272, 0.5489, 0.4066], ["Na", "4e", 0.4304, 0.5074, 0.2584], ["Sn", "4e", 0.4799, 0.1528, 0.4098], ["Sb", "4e", 0.1656, 0.2399, 0.7606], ["Sb", "4e", 0.2311, 0.7117, 0.585], ["Sb", "4e", 0.4864, 0.201, 0.5775]], "relaxed_in": "r²SCAN+rVV10", "starting_structure": "a calculated one from the Materials Project"}, "ground_state": {"method": "r²SCAN+rVV10", "program": "dft", "energy_above_hull_meV_per_atom": 3, "magnetic_order": "none"}, "notes_on_the_results": {"notes": ["By Löwdin's projections, Sb1's valence shell holds 1.70 s and 4.37 p electrons, of which the p orbital along the axis of Vzz holds 1.11 electrons, and the two across it 1.63 each on average; Sb2's valence shell holds 1.70 s and 4.37 p electrons, of which the p orbital along the axis of Vzz holds 1.11 electrons, and the two across it 1.63 each on average; Sb3's valence shell holds 1.70 s and 4.06 p electrons, of which the p orbital along the axis of Vzz holds 1.68 electrons, and the two across it 1.19 each on average. These counts move charge from anions to cations, so they compare only between sites with like neighbours, and to about 0.03 electron. In our tests such counts followed large changes of a gradient, but not always those of about 10%. In a few test crystals an s electron was worth about −19 mm/s of shift, and a p electron +1.", "The remaining notes are on the crystal's structure and ground state.", "The ground state's band edges weren't searched for again with spin–orbit coupling, so its gap with that may be too wide."]}, "run_times": {"this_property": ["r²SCAN+rVV10 single point with electric field gradients (36 atoms, 36 k-points): 37 s on 16 vCPUs (AMD EPYC).", "r²SCAN+rVV10 single point (36 atoms, 36 k-points): 50 s on 16 vCPUs (AMD EPYC).", "Together these used 23 vCPU-minutes."]}}